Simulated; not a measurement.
{"formula": "C11H10O3N2S", "space_group": "Cm", "property": "refractive index and optical absorption", "method": {"name": "r²SCAN+rVV10 by independent particles, moved to HSE06's gap, without excitons, local fields, phonons or spin–orbit coupling", "program": "dft", "known_error": "In our tests on three crystals of molecules or rare-gas atoms the refractive index was 6 to 9% too high, partly because their relaxed cells are denser than the measured ones."}, "notes": ["The onsets rest on HSE06's gap, which is too narrow in such crystals, and leave out excitons, which lower a real edge and so take back much of that error, or reverse it. In our two tests, that gap lay 0.3 and 0.4 eV above the measured edge of absorption.", "Coordinates of k are in the reciprocal axes of the conventional cell.", "The remaining notes are on the crystal's structure and ground state.", "In a crystal of molecules, the gap in r²SCAN+rVV10 was typically 35 to 45% narrower than by G₀W₀ in our tests."], "values": {"refractive_index_at_long_wavelengths": 1.73, "electronic_permittivity": 2.98, "refractive_index_at_589_nm": 1.76, "refractive_index_at_589_nm_by_polarisation": {"along b": 1.72, "at 33° from c": 1.75, "at 38° from a": 1.8}, "birefringence_at_long_wavelengths": 0.064, "birefringence_at_589_nm": 0.072, "abbe_number": 37, "onset_of_direct_absorption_at_1_per_μm_eV": 5.21, "onset_above_band_gap_eV": 0.05, "onset_of_direct_absorption_at_10_per_μm_eV": 5.22, "direct_absorption_at_589_nm_per_μm": 0, "efficiency_of_an_ideal_solar_cell_0.5_μm_thick_by_direct_absorption_percent": 0.0}, "structure": {"cell": {"a": 10.587, "b": 9.125, "c": 5.33, "beta": 94.75}, "sites": [["C", "2a", 0, 0, 0], ["C", "2a", 0.0285, 0, 0.7549], ["C", "2a", 0.2065, 0, 0.0647], ["C", "4b", 0.027, 0.4154, 0.3605], ["C", "4b", 0.0525, 0.3817, 0.6437], ["C", "4b", 0.1921, 0.4148, 0.722], ["C", "4b", 0.3952, 0.1278, 0.2581], ["H", "2a", 0.9058, 0, 0.0624], ["H", "2a", 0.9662, 0, 0.5841], ["H", "4b", 0.0158, 0.2772, 0.7036], ["H", "4b", 0.0961, 0.3628, 0.2488], ["H", "4b", 0.2194, 0.3701, 0.9083], ["H", "4b", 0.2545, 0.3672, 0.5908], ["O", "2a", 0.4867, 0, 0.7565], ["O", "4b", 0.3509, 0.2497, 0.2372], ["N", "2a", 0.1016, 0, 0.1761], ["N", "2a", 0.3275, 0, 0.1936], ["S", "2a", 0.1892, 0, 0.7399]], "relaxed_in": "r²SCAN+rVV10", "starting_structure": "a measured one from the Crystallography Open Database"}, "ground_state": {"method": "r²SCAN+rVV10", "program": "dft", "energy_above_hull_meV_per_atom": 242, "magnetic_order": "none"}, "notes_on_the_results": {"notes": ["Every transition is moved up by 0.95 eV, which makes the least direct gap 5.21 eV, as in HSE06. The band gap in HSE06 is 5.16 eV, and without phonons nothing is absorbed between the two.", "The transition across r²SCAN+rVV10's least direct gap, at the zone-boundary point k = (0, 0, 0.5), is weak: its Kane energy 2|p|²/m is 0.68 eV, as a mean over polarisations. The first transition at that point whose mean Kane energy is 1 eV or more lies 1.38 eV higher. But absorption is strong just above that gap, so the transition across the least direct gap doesn't describe the edge.", "The polarisations' onsets lie close together: their spread, from where one reaches 1 per μm to where all do, is 0.05 eV.", "Up to 12 eV, the mean ε₂, smoothed by 0.1 eV, has 6 peaks, of which the lowest in energy and the most prominent are 2.3 at 5.3 eV, 3.6 at 6.7 eV, 1.7 at 8.1 eV and 3.5 at 10.4 eV.", "The remaining notes are on the crystal's structure and ground state.", "Its volume ends 6% smaller than in the measured structure from which it began. The calculation leaves out thermal and zero-point expansion."]}, "run_times": {"this_property": ["HSE06 single point with band energies (27 atoms, 24 k-points, bands at 5 k-points): 20 s on 16 vCPUs (AMD EPYC).", "r²SCAN+rVV10 single point with independent-particle optics (27 atoms, 64 k-points, 108 bands, k·p interpolation between the k-points): 25 s on 16 vCPUs (AMD EPYC).", "r²SCAN+rVV10 single point with independent-particle optics (27 atoms, 64 k-points, 1 k-point for the optics, 41 empty bands): 18 s on 16 vCPUs (AMD EPYC).", "Together these used 17 vCPU-minutes."]}}